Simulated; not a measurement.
{"formula": "Zr2Zn16Ga", "space_group": "R3m", "property": "Bader charges", "method": {"name": "r²SCAN, with Bader's analysis of the density", "program": "our DFT code", "known_error": "In our tests on over 100 crystals, our DFT code's and VASP's mean charges of an element differed by 0.01 e in the median, and by about 0.3 e at most, in perchlorates, where our DFT code's match a calculation with all the electrons."}, "notes": ["Sites are numbered by element in the order of the structure's list, and are given only where an element's atoms differ by 0.05 e or more.", "A Bader charge is not an oxidation state: in a salt it's usually smaller, and in an alloy it also counts how the atoms share the space.", "Our own script averages the atoms' charges, and gives any maximum of the density on a bond between two like atoms of a non-metal or metalloid to those atoms.", "Electrons between the atoms, as in an electride, count as an atom's unless the density has a maximum there."], "structure": {"cell": {"a": 8.754, "c": 12.728}, "sites": [["Zr", "3a", 0, 0, -0.0004], ["Zr", "3a", 0, 0, 0.3334], ["Zn", "3a", 0, 0, 0.5682], ["Zn", "9b", 0.1614, 0.8386, 0.1533], ["Zn", "9b", 0.1642, 0.8358, 0.4996], ["Zn", "9b", 0.1745, 0.8255, 0.8461], ["Zn", "18c", 0, 0.3088, 0.6662], ["Ga", "3a", 0, 0, 0.7687]], "relaxed_in": "r²SCAN", "starting_structure": "a calculated one from the Alexandria database"}, "values": {"mean_charges_e": {"Zr": 1.44, "Zn": -0.16, "Ga": -0.29}, "charges_of_unlike_sites_e": {"Zn1": -0.1, "Zn2": -0.19, "Zn3": -0.13, "Zn4": -0.18, "Zn5": -0.17}, "mean_basin_volumes_Å3": {"Zr": 16.6, "Zn": 14.4, "Ga": 17.3}}, "ground_state": {"method": "r²SCAN", "program": "our DFT code", "energy_above_hull_meV_per_atom": 31, "magnetic_order": "none"}, "run_times": {"this_property": ["Our DFT code, r²SCAN single point with Bader charges (19 atoms, 400 k-points): 42 s on 16 vCPUs (Intel Xeon)."]}}